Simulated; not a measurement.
{"formula": "Na2VF6", "space_group": "C2/m", "property": "relaxed structure and formation energy", "method": {"name": "r²SCAN+U (U = 1 eV on V)", "program": "dft", "known_error": "On oxides and halides with a U in our tests, it missed measured formation enthalpies by 0.03 eV per atom and volumes by 1% on average. Its competing phases and elements may have used any of our builds. Put on one zero, their energies agreed within 0.13 meV per atom in nine of ten, but about one magnetic run in fifty ended in another state."}, "notes": ["A learned potential took the relaxation's first steps, and DFT finished it. No distortion of lower symmetry was looked for, except any that an order of spins or orbitals brings, so the crystal may be unstable against one.", "The hull is built from a list of measured and predicted phases of these elements, in the same method. Most of those were relaxed by a learned potential and then loosely by DFT, which in a few left the potential's cell as it was.", "The energies of the metals with a U, and of O₂, F₂ and Cl₂, each have a shift that is fitted to measured formation enthalpies.", "In our tests on fluorides of Cr and Co, the method favoured the metal's higher valence by about 0.2 eV per metal atom, which bears on the energy above the hull.", "A label such as F1 counts that element's sites, in the structure's order.", "The formation energy is relative to bcc Na, V's fitted energy and F₂'s fitted energy.", "In our tests on five chlorides and bromides, the gap in r²SCAN with a U was up to 1.5 eV too narrow. We have tested no fluoride, whose gap may be several eV too narrow.", "r²SCAN+U can choose the wrong magnetic order, or give one to a crystal that really has none.", "A U can give moments to a compound with one d electron that really has none, as it does the metal SrVO₃, and VO₂, whose ions really pair.", "With a U, an order of the d orbitals can distort a crystal far more than it really does."], "caution": "Some of these results are doubtful; see the notes after them.", "values": {"formation_energy_eV_per_atom": -3.082, "energy_above_hull_meV_per_atom": 19, "band_gap_eV": 1.36, "gap_is_direct": false, "least_direct_gap_eV": 1.38, "density_g_per_cm3": 3.1, "volume_Å3_per_atom": 12.56, "magnetic_order": "ferromagnetic", "kind_of_order_is_decided_in_this_method": false, "net_moment_μB_per_formula_unit": 1.0, "dimensions_of_bonding": 3, "is_polar": false, "nearest_neighbours_Å": {"V–F": 1.84, "Na–F": 2.26}, "neighbours": {"Na": "6 F (2 at 2.26 and 4 at 2.29 Å) [NaF₆ octahedron, angles 79 to 95°]", "V": "6 F (4 at 1.84 and 2 at 1.87 Å) [VF₆ octahedron]", "F1": "1 V at 1.87 Å and 2 Na at 2.26 Å", "F2": "1 V at 1.84 Å and 2 Na at 2.29 Å"}, "shortest_distances_of_other_pairs_Å": {"Na–Na": 3.06, "Na–V": 3.83}, "lowest_mixture_of_other_formulas": [{"formula": "NaVF5", "space_group": "C2/c", "share_of_atoms": 0.778, "formation_energy_eV_per_atom": -3.069, "structure_is_from": "Alexandria"}, {"formula": "NaF", "space_group": "Fm-3m", "share_of_atoms": 0.222, "formation_energy_eV_per_atom": -2.962, "structure_is_from": "the Materials Project"}], "energy_above_that_mixture_meV_per_atom": -36}, "structure": {"cell": {"a": 5.351, "b": 9.169, "c": 4.607, "beta": 90.31}, "sites": [["Na", "4g", 0, 0.3333, 0], ["V", "2c", 0, 0, 0.5], ["F", "4i", 0.2869, 0, 0.7336], ["F", "8j", 0.1436, 0.141, 0.2691]], "relaxed_in": "r²SCAN+U (U = 1 eV on V)", "before_relaxation": {"source": "a calculated one, made by putting other elements into a structure from the Materials Project or the Crystallography Open Database and relaxing it with the learned potential PET-OMat", "space_group": "P-31m", "cell": {"a": 5.441, "c": 4.692}, "sites": [["Na", "2c", "1/3", "2/3", 0], ["V", "1b", 0, 0, 0.5], ["F", "6k", 0.2844, 0, 0.27]]}}, "notes_on_the_results": {"notes": ["Another state ties with parallel spins, which are shown by convention.", "The lowest orders that were compared lie within 1 meV per magnetic atom of each other, so in this method the crystal would order only below about 10 K, if at all, unless other pairs of spins couple more strongly.", "The crystal's structure is within 0.1 Å of space group P-31m.", "The crystal's relaxation began in space group P-31m with 9 atoms in the primitive cell, and didn't keep that symmetry.", "Through its 6 F, Na shares edges with 3 Na, and corners with 6 V. Through its 6 F, V shares corners with 12 Na.", "The crystal lies 19 meV per atom above another structure of this formula, one built by analogy with a form of Na₂NbF₆, in space group P4_2/mnm. That structure has a formation energy of −3.100 eV per atom and 13.3 Å³ per atom, and is listed with 18 atoms in its primitive cell. On its own mesh of k-points, that structure's gap is 1.5 eV in r²SCAN+U (a full calculation may find another magnetic order, and a gap that differs by about 1 eV).", "The magnetic order is undecided, since the lowest states are too close to rank with confidence.", "The gap depends on the order: in r²SCAN+U and on the same k-points, another state, with opposed spins and no net moment, has a gap that is 0.08 eV wider.", "Occupations of the d shells' natural orbitals, out of 1 for each spin, with U = 1 eV on V: V, majority 0.99, 0.30, 0.28, 0.19, 0.18 and minority 0.27, 0.26, 0.16 × 2, 0.12.", "The electrons with a U may settle in several states, and this is the lowest that a search found in this cell. The orbitals with a U have less symmetry than the starting structure, and the atoms were free to follow.", "The band gap is indirect, from the zone-boundary point k = (0, 1, 0) to the zone-boundary point k = (0, 1, 0.5). Both edges of the gap belong to the majority spin. The least direct gap within one spin lies at the zone-boundary point k = (0, 1, 0). Here k is in the reciprocal axes of the conventional cell."]}, "run_times": {"relaxation_and_ground_state": ["r²SCAN+U single point (9 atoms, 96 k-points, spin-polarised): 16 s on 4 vCPUs (Intel Xeon).", "r²SCAN+U search for the lowest filling of the orbitals, 3 runs (9 atoms, 24 k-points, spin-polarised, light settings): 6 to 69 s each on 4 vCPUs (Intel Xeon), summing to 2.2 min.", "r²SCAN+U single point, 17 runs: from 4 s (9 atoms, 60 k-points, light settings) to 16 s (9 atoms, 96 k-points, spin-polarised) on 4 vCPUs (Intel Xeon), summing to 3.1 min.", "r²SCAN+U single point (36 atoms, 16 k-points, spin-polarised, light settings): 7 s on 16 vCPUs (Intel Xeon).", "r²SCAN+U relaxation (9 atoms, 96 k-points, spin-polarised, 6 steps): 27 s on 4 vCPUs (Intel Xeon).", "r²SCAN+U relaxation, 5 runs (spin-polarised): from 11 s (9 atoms, 360 k-points, 2 steps) to 26 s (9 atoms, 90 k-points, 9 steps) on 16 vCPUs (Intel Xeon), summing to 87 s.", "r²SCAN+U single point with band energies, 2 runs (9 atoms, 360 k-points, spin-polarised): 9 s (bands at 15 k-points) and 13 s (bands at 150 k-points) on 16 vCPUs (Intel Xeon).", "Together these used 55 vCPU-minutes."]}}